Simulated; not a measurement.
{"formula": "NiFeCrO4", "space_group": "P4_122", "property": "band gap", "method": {"name": "HSE06, without phonons or spin–orbit coupling", "program": "dft", "known_error": "In our tests on 44 magnetic insulators of 3d metals, HSE06 missed the measured gap, mostly an edge of absorption, by 0.7 eV on average, and was usually too wide."}, "notes": ["The least direct gap is taken within one spin.", "Excitations within a partly filled d shell can absorb light far below this gap.", "The remaining notes are on the crystal's structure and ground state.", "r²SCAN+U can choose the wrong magnetic order, or give one to a crystal that really has none."], "structure": {"cell": {"a": 5.879, "c": 8.306}, "sites": [["Ni", "4a", 0, 0.2473, 0], ["Fe", "4c", 0.2515, 0.2515, 0.375], ["Cr", "4b", 0.5, 0.2465, 0], ["O", "8d", 0.0146, 0.2582, 0.7522], ["O", "8d", 0.2585, 0.4859, 0.9886]], "relaxed_in": "r²SCAN+U (U = 2.4 eV on Ni, 2.5 eV on Fe and 1 eV on Cr)", "starting_structure": "a calculated one from the Open Quantum Materials Database"}, "values": {"band_gap_eV": 3.25, "gap_type": "indirect", "valence_top_at": "Z", "conduction_bottom_at": "Γ", "least_direct_gap_eV": 3.3, "least_direct_gap_at": "Γ", "sizes_of_the_largest_moments_within_atomic_spheres_μB": {"Fe": 3.81, "Cr": 2.4, "Ni": 1.67}}, "ground_state": {"method": "r²SCAN+U", "program": "dft", "energy_above_hull_meV_per_atom": 0, "band_gap_eV": 2.15, "magnetic_order": "ferrimagnetic"}, "notes_on_the_results": {"notes": ["Both edges belong to the spin of the positive moments."]}, "run_times": {"this_property": ["HSE06 single point with band energies (28 atoms, 32 k-points, bands at 4 k-points, spin-polarised): 1.9 min on 16 vCPUs (AMD EPYC)."]}}